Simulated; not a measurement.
{"formula": "ZrPN3", "space_group": "C2/c", "property": "Seebeck coefficient against doping and temperature", "of": {"carriers": "holes"}, "method": {"name": "Boltzmann equation at a constant relaxation time, on r²SCAN's bands with spin–orbit coupling", "program": "The DFT code and BoltzTraP2 26.3.1", "known_error": "In our only tests with gaps over 1 eV in r²SCAN, on three oxides and TiCoSb, whose gaps reach 2.2 eV, it fell short of all 14 measured coefficients, typically by a third."}, "notes": ["BoltzTraP2 interpolated the bands from 330 k-points that symmetry leaves distinct, and misses further points near the edges by about 1 meV.", "Each mass is that of one parabolic band with as many holes and the same conductivity or Seebeck coefficient.", "The values without an axis are for grains of all orientations side by side. In so low a symmetry the axes are the conductivity's principal ones, which are found anew at each doping and temperature.", "While one sign of carrier conducts, the coefficient depends on how the relaxation time changes with energy, and not on its length. The second set of values has scattering in proportion to the density of states, which in doped crystals missed measurements by more, nearly always falling short, and sometimes had the wrong sign.", "Doping only moves the Fermi level in the static crystal's bands, which is crude at 10²¹ per cm³. Phonon drag and polarons are left out, and whether the crystal can be so doped or so heated isn't calculated.", "The remaining notes are on the crystal's structure and ground state.", "The gap in r²SCAN is typically 20 to 30% too narrow, by our tests."], "caution": "Some of these results are doubtful; see the notes after them.", "structure": {"cell": {"a": 9.821, "b": 8.862, "c": 5.261, "beta": 105.36}, "sites": [["Zr", "4e", 0, 0.1034, 0.25], ["Zr", "4e", 0, 0.6739, 0.25], ["P", "8f", 0.2097, 0.4079, 0.2533], ["N", "8f", 0.1211, 0.1043, 0.6561], ["N", "8f", 0.1285, 0.2578, 0.1343], ["N", "8f", 0.1435, 0.4698, 0.5002]], "relaxed_in": "r²SCAN", "starting_structure": "a calculated one from the Alexandria database"}, "values": {"net_doping_per_cm3": [1e+18, 1e+19, 1e+20, 1e+21], "seebeck_coefficient_microvolt_per_K": {"300 K": [562, 365, 180, 58], "600 K": [663, 465, 272, 113], "900 K": [729, 531, 335, 161]}, "seebeck_coefficient_with_scattering_by_density_of_states_microvolt_per_K": {"300 K": [500, 304, 126, 8], "600 K": [592, 394, 201, 38], "900 K": [649, 451, 255, 76]}, "seebeck_coefficient_by_axis_microvolt_per_K": {"best conducting": {"300 K": [563, 366, 181, 60], "600 K": [665, 467, 274, 116], "900 K": [730, 532, 336, 161]}, "second": {"300 K": [554, 357, 171, 38], "600 K": [644, 446, 252, 90], "900 K": [706, 508, 312, 139]}, "third": {"300 K": [574, 378, 197, 79], "600 K": [692, 495, 302, 132], "900 K": [762, 563, 367, 188]}}, "conductivity_over_relaxation_time_1e18_per_ohm_m_s": {"300 K": [0.02, 0.2, 2.0, 15], "600 K": [0.017, 0.17, 1.6, 13], "900 K": [0.013, 0.13, 1.3, 11]}, "conductivity_over_relaxation_time_by_axis_1e18_per_ohm_m_s": {"best conducting": {"300 K": [0.038, 0.38, 3.7, 28], "600 K": [0.032, 0.32, 3.1, 25], "900 K": [0.025, 0.25, 2.5, 21]}, "second": {"300 K": [0.017, 0.17, 1.6, 9.5], "600 K": [0.013, 0.12, 1.2, 7.9], "900 K": [0.0088, 0.088, 0.85, 6.3]}, "third": {"300 K": [0.006, 0.06, 0.6, 6.7], "600 K": [0.006, 0.06, 0.6, 5.8], "900 K": [0.0054, 0.054, 0.54, 5.0]}}, "fermi_level_below_the_valence_band_top_eV": {"300 K": [-0.1, -0.04, 0.03, 0.17], "600 K": [-0.27, -0.15, -0.02, 0.15], "900 K": [-0.47, -0.29, -0.11, 0.1]}, "conductivity_mass_in_electron_masses": {"300 K": [1.4, 1.4, 1.4, 1.9], "600 K": [1.7, 1.7, 1.7, 2.2], "900 K": [2.1, 2.1, 2.2, 2.6]}, "seebeck_mass_in_electron_masses": {"300 K": [1.7, 1.7, 1.7, 2.0], "600 K": [1.9, 1.9, 1.9, 2.1], "900 K": [2.1, 2.1, 2.1, 2.2]}, "highest_power_factor_over_relaxation_time_1e10_W_per_m_K2_s": {"300 K": 6.7, "600 K": 17, "900 K": 27}, "doping_at_that_power_factor_per_cm3": {"300 K": 2e+20, "600 K": 6e+20, "900 K": 1e+21}, "seebeck_coefficient_at_that_power_factor_microvolt_per_K": {"300 K": 136, "600 K": 146, "900 K": 161}, "gap_of_these_bands_eV": 2.39}, "ground_state": {"method": "r²SCAN", "program": "dft", "energy_above_hull_meV_per_atom": 0, "magnetic_order": "none"}, "notes_on_the_results": {"notes": ["The bands have a gap of 2.39 eV, against a gap of 2.39 eV without spin–orbit coupling.", "Within 0.3 eV of their top, the valence bands have maxima at the zone-boundary point k = (1, 0, 0) (one valley) and at the zone-boundary point k = (1, 0, 0) (one valley, 0.22 eV lower). Here k is in the reciprocal axes of the conventional cell. Valleys with a barrier of under 15 meV between them count as one.", "The highest power factor is sought among the dopings of 10¹⁷ to 10²¹ per cm³ that give the coefficient the carriers' own sign, and leave the Fermi level within 0.5 eV of the gap. At 900 K it is still rising at one of those limits."]}, "run_times": {"this_property": ["r²SCAN+SOC single point with band energies, 3 runs (20 atoms, 48 k-points): from 17 s (bands at 55 k-points) to 1.7 min (bands at 209 k-points) on 16 vCPUs, summing to 2.4 min.", "BoltzTraP2, band interpolation and Boltzmann transport (20 atoms, 12 bands, 330 irreducible k-points): 7 s on 4 vCPUs (AMD EPYC).", "BoltzTraP2, band interpolation and search for valleys (20 atoms, 12 bands, 330 irreducible k-points): 4 s on 4 vCPUs (AMD EPYC).", "Together these used 39 vCPU-minutes."]}}